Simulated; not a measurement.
{"formula": "SrLa3Al8", "space_group": "P3m1", "property": "orbital make-up of the electronic states", "method": {"name": "r²SCAN, with Löwdin's projections of the states", "program": "our DFT code", "known_error": "In our tests on 61 crystals, our DFT code and VASP agreed within 0.05 eV on a centre and 1 point on a share nine times in ten, but another choice of orbitals often changes a share by 10 to 60% of itself, and typically moves a centre by 0.1 eV, or by 0.3 for an early metal's d and 0.7 for a metal's p."}, "notes": ["Our DFT code projects the states on free atoms' orbitals, made orthogonal by Löwdin's method, and our own script averages over energy, so counts and shares are approximate.", "A shell's centre is the mean energy of the middle 80% of its filled states, over all its element's atoms, and its marks are the means around their 10% and 90% points. Its count includes its share of the bonds, so a formally empty shell has one too.", "Energies are from the Fermi level, and states are counted down to −12 eV, or −17 for La 5d and Al 3p. A shell may have gaps between its marks, so its centre is a mean and needn't be a level. Weight in a distant band can pull a mark far out, and the centre too.", "Densities of states are of both spins, and are converged to about 5%, except beside narrow peaks and in dips. Those at the Fermi level are averaged over about 0.1 eV, so beside a steep edge they take in its tail.", "The rest of the states lies in shells that aren't named, such as most elements' outer s, or in no orbital, as between the atoms. Most metals' empty p shells aren't projected on, so their neighbours' counts and shares take in part of that weight.", "The empty d shell of Sr is projected on for the shares, and not for the counts.", "The d shells of Sr and La are wide enough to take in part of the neighbours' states, so their weight in the filled states and at the Fermi level can be too high.", "The f shell of La is empty in the free atom, so its count is mixed in from other states, and its weight in the filled states and at the Fermi level depends much on the projection."], "caution": "The crystal's structure or ground state is in some doubt; see the notes after the results.", "values": {"filled_shells": {"La 5d": {"electrons_per_atom": 2.4, "centre_eV": -1.96, "lower_mark_eV": -5.4, "upper_mark_eV": -0.3}, "La 4f": {"electrons_per_atom": 0.2, "centre_eV": -1.27, "lower_mark_eV": -3.8, "upper_mark_eV": -0.2}, "Al 3p": {"electrons_per_atom": 2.1, "centre_eV": -2.65, "lower_mark_eV": -6.5, "upper_mark_eV": -0.6}}, "states_at_the_fermi_level_per_eV_per_atom": 0.57, "mean_states_per_eV_per_atom_in_ranges_from_the_fermi_level": {"−1.5 to 0 eV": 0.58, "−0.3 to 0 eV": 0.59, "0 to 0.3 eV": 0.61, "0 to 1.5 eV": 0.58}, "shares_at_the_fermi_level_percent": {"Al 3p": 40, "La 5d": 35, "Sr 4d": 8, "La 4f": 5, "the rest": 13}, "states_at_the_fermi_level_per_eV_per_atom_of_its_element": {"Sr 4d": 0.57, "La 5d": 0.8, "La 4f": 0.11, "Al 3p": 0.34}}, "structure": {"cell": {"a": 5.781, "c": 9.423}, "sites": [["Sr", "1a", 0, 0, 0], ["La", "1a", 0, 0, 0.3642], ["La", "1b", "1/3", "2/3", 0.5055], ["La", "1b", "1/3", "2/3", 0.8642], ["Al", "1c", "2/3", "1/3", 0.4308], ["Al", "1c", "2/3", "1/3", 0.9332], ["Al", "3d", 0.4957, 0.5043, 0.1859], ["Al", "3d", 0.8365, 0.1635, 0.6798]], "relaxed_in": "r²SCAN", "starting_structure": "a calculated one from the Alexandria database"}, "ground_state": {"method": "r²SCAN", "program": "our DFT code", "energy_above_hull_meV_per_atom": 33, "magnetic_order": "none"}, "notes_on_the_results": {"notes": ["Within 1.5 eV of the Fermi level the density of states, per eV and atom and averaged over about 0.1 eV, is highest (1.00) at +1.40 eV. Within 1.5 eV of the Fermi level it is lowest (0.29) at +0.55 eV.", "The remaining notes are on the crystal's structure and ground state.", "Another structure of this formula, one from Alexandria in space group R3m, lies 26 meV per atom below the crystal."]}, "run_times": {"this_property": ["Our DFT code, r²SCAN single point with density of states, 2 runs (12 atoms, 196 k-points, 1,183-point k-mesh for the density of states): 28 to 31 s each on 16 vCPUs (Intel Xeon).", "Of these, the runs added for the analysis of the shells (methods run: r²SCAN) used 8.3 vCPU-minutes.", "Of these, the runs added for the analysis of the Fermi level (methods run: r²SCAN) used 7.5 vCPU-minutes.", "A calculation may also rest on runs that weren't added for it."]}}